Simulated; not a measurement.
{"formula": "InAsSe3", "space_group": "C2/m", "property": "Seebeck coefficient against doping and temperature", "of": {"carriers": "holes"}, "method": {"name": "Boltzmann equation at a constant relaxation time, on HSE06's bands with spin–orbit coupling, as our own script fitted them to its levels and r²SCAN's", "program": "The DFT code and BoltzTraP2 26.3.1", "known_error": "In our tests on 16 doped crystals with gaps under 1 eV in r²SCAN, it missed 66 measured coefficients by 20 μV/K in the median, and nine in ten by under 70. Our checks add no k-points between the lines that a note describes, so a value can occasionally be off by several times what they show, above all where many bands cross near an edge, as in a supercell."}, "notes": ["Each mass is that of one parabolic band with as many holes and the same conductivity or Seebeck coefficient. Those are of the holes alone, and count the undoped crystal's own among them.", "While one sign of carrier conducts, the coefficient depends on how the relaxation time changes with energy, and not on its length. The second set of values has scattering in proportion to the density of states, which in doped crystals missed measurements by more, nearly always falling short, and sometimes had the wrong sign.", "The highest power factor is sought among the dopings of 10¹⁷ to 10²¹ per cm³ that give the coefficient the carriers' own sign, and leave the Fermi level within 0.5 eV of the gap.", "Doping only moves the Fermi level in the static crystal's bands, which is crude at 10²¹ per cm³. Phonon drag and polarons are left out, and whether the crystal can be so doped or so heated isn't calculated."], "caution": "Some of these results are doubtful; see the notes after them.", "structure": {"cell": {"a": 16.908, "b": 3.679, "c": 10.614, "beta": 117.26}, "sites": [["In", "4i", 0.1568, 0, 0.3894], ["As", "4i", 0.441, 0, 0.2337], ["Se", "4i", 0.1451, 0, 0.9233], ["Se", "4i", 0.3182, 0, 0.4097], ["Se", "4i", 0.4313, 0, 0.8148]], "relaxed_in": "r²SCAN+rVV10", "starting_structure": "a calculated one from the Alexandria database"}, "values": {"net_doping_per_cm3": [1e+18, 1e+19, 1e+20, 1e+21], "seebeck_coefficient_microvolt_per_K": {"300 K": [605, 406, 204, 37], "600 K": [644, 448, 248, 61], "900 K": [166, 465, 279, 87]}, "seebeck_coefficient_with_scattering_by_density_of_states_microvolt_per_K": {"300 K": [634, 436, 234, -10], "600 K": [640, 452, 248, 26], "900 K": [-239, 417, 262, 50]}, "seebeck_coefficient_by_axis_microvolt_per_K": {"best conducting": {"300 K": [605, 406, 205, 36], "600 K": [645, 448, 248, 60], "900 K": [240, 466, 277, 83]}, "second": {"300 K": [null, null, null, null], "600 K": [null, null, null, null], "900 K": [null, null, null, null]}, "third": {"300 K": [null, null, null, null], "600 K": [null, null, null, null], "900 K": [null, null, null, null]}}, "conductivity_over_relaxation_time_1e18_per_ohm_m_s": {"300 K": [0.043, 0.43, 4.2, 35], "600 K": [0.04, 0.4, 4.0, 32], "900 K": [0.075, 0.37, 3.6, 29]}, "conductivity_over_relaxation_time_by_axis_1e18_per_ohm_m_s": {"best conducting": {"300 K": [0.13, 1.3, 13, 100], "600 K": [0.12, 1.2, 12, 96], "900 K": [0.21, 1.1, 11, 86]}, "second": {"300 K": [null, null, null, null], "600 K": [null, null, null, null], "900 K": [null, null, null, null]}, "third": {"300 K": [null, null, null, null], "600 K": [null, null, null, null], "900 K": [null, null, null, null]}}, "undoped_seebeck_coefficient_microvolt_per_K": {"600 K": -312, "900 K": -229}, "undoped_seebeck_coefficient_with_scattering_by_density_of_states_microvolt_per_K": {"600 K": -653, "900 K": -438}, "undoped_seebeck_coefficient_by_axis_microvolt_per_K": {"best conducting": {"600 K": -197, "900 K": -161}, "second": {"600 K": -815, "900 K": -565}, "third": {"600 K": null, "900 K": null}}, "undoped_conductivity_over_relaxation_time_1e18_per_ohm_m_s": {"600 K": 0.0031, "900 K": 0.08}, "undoped_conductivity_over_relaxation_time_by_axis_1e18_per_ohm_m_s": {"best conducting": {"600 K": 0.0076, "900 K": 0.2}, "second": {"600 K": 0.0016, "900 K": 0.038}, "third": {"600 K": null, "900 K": null}}, "undoped_carriers_of_each_sign_per_cm3": {"600 K": 2.3e+16, "900 K": 6.3e+17}, "fermi_level_below_the_valence_band_top_eV": {"300 K": [-0.13, -0.07, 0.0, 0.18], "600 K": [-0.3, -0.18, -0.05, 0.17], "900 K": [-0.45, -0.3, -0.11, 0.15]}, "conductivity_mass_in_electron_masses": {"300 K": [0.66, 0.66, 0.66, 0.81], "600 K": [0.7, 0.7, 0.71, 0.87], "900 K": [0.77, 0.77, 0.79, 0.97]}, "seebeck_mass_in_electron_masses": {"300 K": [2.4, 2.4, 2.1, 1.2], "600 K": [1.6, 1.6, 1.5, 1.0], "900 K": [1.4, 1.4, 1.3, 1.0]}, "highest_power_factor_over_relaxation_time_1e10_W_per_m_K2_s": {"300 K": 18, "600 K": 27, "900 K": 35}, "doping_at_that_power_factor_per_cm3": {"300 K": 1e+20, "600 K": 2e+20, "900 K": 3e+20}, "seebeck_coefficient_at_that_power_factor_microvolt_per_K": {"300 K": 183, "600 K": 184, "900 K": 183}, "gap_of_these_bands_eV": 0.87}, "ground_state": {"method": "r²SCAN+rVV10", "program": "dft", "energy_above_hull_meV_per_atom": 102, "magnetic_order": "none"}, "notes_on_the_results": {"notes": ["The bands are r²SCAN's, corrected by a fit to HSE06's own levels at 41 k-points. Near the edges the fit misses a point that is left out of it by about 1 meV, on average.", "The bands have a gap of 0.87 eV, against a gap of 0.43 eV in r²SCAN with spin–orbit coupling.", "Within 0.3 eV of their top, the valence bands have maxima at the zone-boundary point k = (1, 0, 0) (one valley) and at Γ (one valley, 0.16 eV lower). Here k is in the reciprocal axes of the conventional cell. Valleys with a barrier of under 15 meV between them count as one. Where two bands cross, the interpolation can make the crossing look like a valley.", "The sums count the calculated bands' states within 1.2 eV of the band edges, with BoltzTraP2's limit on the Fermi function's argument (fd._FD_XMAX) set to 60. For the second set, our script finds the mean squared velocity at each energy in bins of 0.005 meV, on up to eight randomly shifted k-meshes.", "BoltzTraP2 interpolated the bands from 1,865 k-points that symmetry leaves distinct, and misses further points near the edges by about 1 meV. The crystal's lattice planes lie up to 9.4 Å apart, so each k-point near a band edge was put on a line of 16 across the zone, at right angles to those planes. As a check, the sums were repeated with lines of half as many, and with a Fourier series that is smoother from one line to the next, each time with other random shifts. That changes the given tables of Seebeck coefficients and conductivities by 5% or less, with a coefficient's size taken as at least 86 μV/K and at most 500. Any that it changes by over 5%, or doesn't give, is null, as is an axis's coefficient wherever its conductivity is. So is any mass or power factor that rests on one, or itself changes by over 10%, or whose best doping isn't settled. The values along an axis are null wherever it conducts under 2% as well as the best, since the fit's errors of a few meV can exceed the bands' own dispersion along it.", "The undoped crystal's own electrons and holes change the coefficient by 10 μV/K or more up to 10¹⁹ per cm³ at 900 K, and the second set's often at heavier doping and lower temperature too. Those values hang on the gap, and on giving electrons and holes the same relaxation time.", "The undoped values hang on the gap, and the coefficient above all on the assumption that electrons and holes have the same relaxation time. At 600 K they hold only for a perfect crystal, since a real one's defects can outnumber so few carriers. At 300 K so few carriers cross the gap that they aren't given.", "The values without an axis are for grains of all orientations side by side. In so low a symmetry the axes are the conductivity's principal ones, which are found anew at each doping and temperature. It can conduct under 5% as well along the second and along the third as it does at best, so the coefficient there is of little use, and a few carriers of the other sign can set it.", "The remaining notes are on the crystal's structure and ground state.", "In r²SCAN+rVV10, a gap as narrow as this crystal's is often half the real one, or less."]}, "run_times": {"this_property": ["r²SCAN single point, 2 runs (10 atoms): 11 s (36 k-points) and 21 s (144 k-points) on 4 vCPUs (AMD EPYC).", "r²SCAN single point with band energies, 2 runs (10 atoms, 81 k-points): 9 s (bands at 52 k-points) and 15 s (bands at 132 k-points) on 16 vCPUs (AMD EPYC).", "r²SCAN single point with band energies, 3 runs (10 atoms, 81 k-points, bands at 10 k-points): 13 to 17 s each on 4 vCPUs (AMD EPYC), summing to 44 s.", "r²SCAN+SOC single point with band energies, 6 runs (10 atoms, 81 k-points): from 18 s (bands at 11 k-points) to 39 s (bands at 73 k-points) on 16 vCPUs, summing to 3.2 min.", "Gaussian-process model of a hybrid's correction to the bands, 3 runs: 1 to 2 s each on 4 vCPUs (Intel Xeon), summing to 5 s.", "HSE06+SOC single point with band energies, 4 runs (10 atoms, 24 k-points, light settings): from 57 s to 85 s (both of those: bands at 6 k-points) on 32 vCPUs, summing to 4.8 min.", "r²SCAN+SOC single point with band energies, 16 runs (10 atoms, 81 k-points): from 47 s to 3.9 min (both of those: bands at 98 k-points) on 16 vCPUs (Intel Xeon), summing to 22 min.", "BoltzTraP2, band interpolation and Boltzmann transport, 3 runs (10 atoms, 7 bands): from 12 s (937 irreducible k-points) to 30 s (1,865 irreducible k-points) on 4 vCPUs (AMD EPYC), summing to 67 s.", "BoltzTraP2, band interpolation and search for valleys (10 atoms, 7 bands, 297 irreducible k-points): 5 s on 4 vCPUs (AMD EPYC).", "Together these used 9.7 vCPU-hours."]}}